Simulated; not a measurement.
{"formula": "Cs2PaI2Br4", "space_group": "C2/m", "property": "electric field gradients and quadrupole couplings", "method": {"name": "r²SCAN+rVV10", "program": "dft", "known_error": "In our tests on 74 crystals, none a known magnet or with a U, 83 quadrupole couplings lay typically 10% from the measured ones, but small ones can be far off, and in four salts with nearly degenerate d orbitals Fe's Mössbauer splittings were mostly 1.6 to 3 times too large."}, "notes": ["The gradients are for atoms at rest. Vzz is the tensor's principal value of largest size. A coupling is the size of eQVzz/h, for the isotope's tabulated quadrupole moment Q (Stone, IAEA, INDC(NDS)-0833, 2021).", "Spin–orbit coupling is left out, which can move the gradients at and beside Pa and I. In our tests it moved some heavy elements' by next to nothing, and Bi's in Bi₂Se₃ by over half.", "The gradients are those of the magnetic state, whose order, uneven filling of the orbitals or slight distortion can give a site a gradient or an asymmetry that the structure's symmetry forbids. Where it makes a site's atoms differ, the largest is given. An NQR line leaves out the hyperfine field of that order, which would split it.", "The remaining notes are on the crystal's structure and ground state.", "Few compounds of Pa have been made, so a missing competing phase is likelier than usual.", "A partly filled 5f shell has several states in r²SCAN, and a calculation can end in one that is up to 0.1 eV per atom above the lowest, with another gap and another ranking of the magnetic orders.", "r²SCAN puts the filled 5f levels of protactinium too high and the empty ones too low, so the real gap may be much wider than r²SCAN's, as it was by 1.5 to 2 eV in our tests of three dioxides.", "With spin–orbit coupling a gap in r²SCAN+rVV10 is usually too narrow, so it needn't be nearer the real one than the gap without.", "r²SCAN+rVV10 can choose the wrong magnetic order, or give one to a crystal that really has none."], "caution": "Some of these results are doubtful; see the notes after them.", "values": {"sites": {"Cs": {"Vzz_1e21_V_per_m2": 1.07, "asymmetry": 0.87, "isotope": "133Cs", "quadrupole_coupling_size_MHz": 0.089, "highest_NQR_line_MHz": 0.018}, "Pa": {"Vzz_1e21_V_per_m2": null}, "I": {"Vzz_1e21_V_per_m2": 12.5, "asymmetry": 0.43, "isotope": "127I", "quadrupole_coupling_size_MHz": 208, "highest_NQR_line_MHz": 60.4}, "Br": {"Vzz_1e21_V_per_m2": 6.58, "asymmetry": 0.5, "Vzz_axis": "towards a neighbouring Pa", "isotope": "79Br", "quadrupole_coupling_size_MHz": 49.1, "highest_NQR_line_MHz": 25.6}}}, "structure": {"cell": {"a": 14.179, "b": 7.893, "c": 6.461, "beta": 89.07}, "sites": [["Cs", "4i", 0.3437, 0, 0.747], ["Pa", "2a", 0, 0, 0], ["I", "4i", 0.1805, 0, 0.2486], ["Br", "8j", 0.0776, 0.2549, 0.7519]], "relaxed_in": "r²SCAN+rVV10", "starting_structure": "a calculated one from the Alexandria database"}, "ground_state": {"method": "r²SCAN+rVV10", "program": "dft", "energy_above_hull_meV_per_atom": 8, "magnetic_order": "ferromagnetic", "kind_of_order_is_decided_in_this_method": false}, "notes_on_the_results": {"notes": ["In 10²¹ V/m², Vzz comes out as +15.7 (asymmetry 0.44) at Pa. That isn't given as a value, since the f shell may be partly filled, and this calculation can't be relied on for which of its orbitals are filled.", "By Löwdin's projections, Br's p orbital along the axis of Vzz holds 1.70 electrons, and the two across it 1.80 each on average. These counts move charge from anions to cations, so they compare only between sites with like neighbours, and to about 0.03 electron. In our tests an imbalance of under 0.2 electron followed the gradient poorly.", "Where the asymmetry is near 1, Vzz's sign and axis say little.", "The remaining notes are on the crystal's structure and ground state.", "The ground state's moments on protactinium are the spins alone, without the orbital moments that spin–orbit coupling brings. The real moments on protactinium, and their order, may be quite different, or they may vanish.", "The magnetic order is undecided, since the lowest states are too close to rank with confidence.", "The gap depends on the order: in r²SCAN+rVV10 and on the same k-points, another state, with opposed spins and no net moment, has a gap that is 0.07 eV wider."]}, "run_times": {"this_property": ["r²SCAN+rVV10 single point with electric field gradients (9 atoms, 144 k-points, spin-polarised): 76 s on 16 vCPUs (Intel Xeon).", "r²SCAN+rVV10 single point (9 atoms, 144 k-points, spin-polarised): 48 s on 16 vCPUs (Intel Xeon).", "Together these used 33 vCPU-minutes."]}}